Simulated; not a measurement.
{"formula": "AlBr3", "space_group": "P2_1/c", "property": "relaxed structure and ground state", "method": {"name": "r²SCAN", "program": "ABINIT 10.8.3", "in_general": "The crystal is relaxed with density functional theory in ABINIT, a plane-wave PAW code, using r²SCAN, a meta-GGA functional, with spin. DFT starts from a learned potential's guess (PET-MAD or PET-OMat) where that lies near the starting structure, and from the starting structure too where the guess goes far. A few collinear magnetic orders are tried wherever a moment survives, and the relaxation keeps the starting symmetry unless such an order lowers it. All this is at 0 K, for perfectly ordered crystals, without zero-point energy, spin–orbit coupling, a Hubbard U or long-range dispersion forces. ABINIT's PAW files are the JTH set, which was made with PBE."}, "values": {"volume_Å3_per_atom": 35.46, "density_g_per_cm3": 3.12, "formation_energy_eV_per_atom": -1.256, "band_gap_eV": 4.73, "least_direct_gap_eV": 4.73, "magnetic_order": "none"}, "structure": {"cell": {"a": 7.587, "b": 7.208, "c": 10.452, "beta": 97}, "sites": [["Al", "4e", 0.1972, 0.0914, 0.0508], ["Br", "4e", 0.0804, 0.5687, 0.3548], ["Br", "4e", 0.2499, 0.1106, 0.509], ["Br", "4e", 0.4022, 0.5831, 0.6675]], "relaxed_in": "r²SCAN", "starting_structure": "a measured one from the Crystallography Open Database", "before_relaxation": {"space_group": "P2_1/c", "cell": {"a": 7.525, "b": 7.095, "c": 10.301, "beta": 96.45}, "sites": [["Al", "4e", 0.1975, 0.0918, 0.0508], ["Br", "4e", 0.0815, 0.5686, 0.3537], ["Br", "4e", 0.2499, 0.1075, 0.5096], ["Br", "4e", 0.4007, 0.5847, 0.6676]]}}, "measured": ["Measured at 293 K: a = 7.525 Å, b = 7.095 Å, c = 10.301 Å and β = 96.45° (Acta Chemica Scandinavica, 1997; COD 1557154). The relaxed volume is 3.8% larger. In the measured cell, the relaxed fractional coordinates put every atom within 0.03 Å of its measured place."], "notes_on_the_results": {"notes": ["Relaxed AlBr₃: space group P2_1/c, 16 atoms in the primitive cell, 35.46 Å³ per atom, 3.12 g/cm³", "Neighbours: Al has 4 Br (2 at 2.24, 1 at 2.42 and 1 at 2.44 Å) [AlBr₄ tetrahedron, angles 94 to 121°]. Br1 has 2 Al at 2.42 and 2.44 Å (86° apart). Br2 has 1 Al at 2.24 Å. Br3 has 1 Al at 2.24 Å. The shortest Al–Al distance is 3.32 Å.", "The strongest bonds, judged by their lengths, form separate Al₂Br₆ groups, and the shortest contact between those is Al–Br at 4.02 Å.", "Formation energy: −1.256 eV per atom, from fcc Al (space group Fm-3m) and solid Br₂ (space group Cmce).", "Magnetism: no moments survive from a start with parallel spins.", "Band gap (r²SCAN): 4.73 eV, direct, at Γ."]}, "run_times": {"this_calculation": ["ABINIT, r²SCAN single point (16 atoms, 12 k-points, spin-polarised, light settings): 4.7 min on 16 vCPUs (AMD EPYC).", "The learned potential PET-OMat, finite-difference Hessian to precondition DFT's relaxation, 2 runs (16 atoms): 8 s each on 4 vCPUs (Intel Xeon).", "ABINIT, r²SCAN relaxation, 2 runs (16 atoms): 11 min (12 k-points, 4 steps) and 14 min (36 k-points, 3 steps) on 16 vCPUs (AMD EPYC).", "ABINIT, r²SCAN single point with band energies (16 atoms, 18 k-points, bands at 60 k-points): 7.5 min on 16 vCPUs (AMD EPYC).", "Together these used 9.9 vCPU-hours."]}}